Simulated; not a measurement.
{"formula": "Sr2GaTaO6", "space_group": "I4/m", "property": "point defect", "of": {"defect": "Ta on Ga's site"}, "method": {"name": "r²SCAN supercell at one k-point, searched from several starting structures in PBEsol, relaxed in VASP, given its energies by single points in our DFT code, corrected for its size, and set against HSE06's band edges", "program": "VASP 6.6.1 for the supercells' structures, with our DFT code for their energies, our DFT code for the band edges and the permittivity, and pydefect 0.10.1 for the correction", "known_error": "This sort of defect wasn't checked systematically, but donors' levels deeper than 0.1 eV were 0.4 eV from measured ones on average, and anion vacancies' 0.6 eV; formation energies were 0.5 eV off for Schottky and Frenkel pairs, nearly all in halides, and a like calculation of neutral oxygen vacancies was 0.8 eV off. All those tests but the oxygen vacancies' had VASP's energies for the supercells, and not our DFT code's. The cells weren't relaxed again in our DFT code, which would usually change the energies only slightly. A capture's relaxation and emission peak are more sensitive to that."}, "notes": ["Charges from +2 to −4 were calculated, in a supercell of 60 atoms whose images lie 9.6 Å apart. There, at one mean-value k-point, away from Γ, VASP relaxed 24 defect structures with PBEsol, and then, with r²SCAN, the best at each charge that the defect held. A relaxation stops, often at its first step in the second functional, once it is predicted to gain under 4 meV more in the first or 8 meV in the second, and that gain is counted. One that runs out of steps may have up to 50 meV left. The size correction (after Kumagai and Oba) uses a static permittivity of 25 to 27 by axis.", "Where Ta has a partly filled d or f shell, its levels are less sure, since r²SCAN misplaces such a shell.", "The remaining notes are on the crystal's structure and ground state.", "In a wide-gap oxide of Ti, V, Nb, Ta, Mo or W, the gap in r²SCAN is typically 0 to 15% below the measured edge of absorption, by our tests.", "With spin–orbit coupling a gap in r²SCAN is usually too narrow, so it needn't be nearer the real one than the gap without."], "caution": "Some of these results are doubtful; see the notes after them.", "values": {"host_band_gap_eV": 5.66, "stable_charges": [2, 1, 0, -1], "further_charges_may_be_stable": true, "transition_levels": [{"charges": "+2/+1", "above_valence_band_eV": 4.64, "below_conduction_band_eV": 1.03}, {"charges": "+1/0", "above_valence_band_eV": 4.76, "below_conduction_band_eV": 0.9}, {"charges": "0/-1", "above_valence_band_eV": 4.94, "below_conduction_band_eV": 0.72}], "formation_energy_with_fermi_level_at_valence_band_top_eV": {"+2": -6.92, "+1": -2.28, "0": 2.48, "-1": 7.42}, "formation_energy_with_fermi_level_in_mid_gap_eV": -1.25, "growth_for_these_energies": {"favours_the_defect": "most", "chemical_potentials_from_elements_at_0_K_eV": {"Ta": -2.41, "Ga": 0.0}, "in_equilibrium_with": ["elemental Ga", "solid Sr₅Ta₄O₁₅ from the Materials Project"]}, "opposite_growth": {"chemical_potentials_from_elements_at_0_K_eV": {"Ta": -10.01, "Ga": -4.01}, "in_equilibrium_with": ["O₂ gas at 1000 K and 1 bar", "solid Sr₃Ga₄O₉ from the Materials Project", "solid Sr₄GaTaO₈ (structure by analogy)"], "adds_to_formation_energy_eV": 3.6}, "unpaired_electrons": {"+2": 0, "+1": 1, "0": 2, "-1": 3}, "capture_of_a_carrier": {"charge_before": 1, "captures": "hole", "zero_phonon_line_eV": 4.64, "relaxation_energy_eV": 0.76, "mean_phonon_energy_meV": 96, "huang_rhys_factor": 8.0, "classical_barrier_to_nonradiative_capture_eV": 4.92, "emission_peak_if_radiative_eV": 3.87, "emission_width_at_300_K_eV": 0.65}}, "structure": {"cell": {"a": 5.561, "c": 7.927}, "sites": [["Sr", "4d", 0, 0.5, 0.25], ["Ga", "2a", 0, 0, 0], ["Ta", "2b", 0, 0, 0.5], ["O", "4e", 0, 0, 0.2503], ["O", "8h", 0.2222, 0.2777, 0]], "relaxed_in": "r²SCAN", "starting_structure": "a measured one from the Crystallography Open Database"}, "ground_state": {"method": "r²SCAN", "program": "our DFT code", "energy_above_hull_meV_per_atom": 0, "magnetic_order": "none"}, "notes_on_the_results": {"notes": ["Aligned by the mean electrostatic potential, HSE06's valence-band top lies 0.76 eV below r²SCAN's, and its conduction-band bottom 0.32 eV above r²SCAN's, whose gap is 4.59 eV with the supercell's settings. These values leave out spin–orbit coupling, which narrows the ground state's gap by 0.11 eV. Unless it is said below, a deep level stays put while those edges move, so its depth changes by that edge's shift.", "The formation energies and levels are from single points in our DFT code with r²SCAN, at the same k-point, on the structures that VASP relaxed: the perfect cell's and the defect's at charges of +2, +1, 0, −1, −2, −3 and −4. The elements' energies are our DFT code's too, as the chemical potentials are. The structures, the spins, the orbitals that decide which states count and the relaxation that follows a capture are VASP's. So are r²SCAN's own gap and band edges above, and the energy by which the perfect crystal traps a carrier, which therefore compares only roughly with the energies here.", "It isn't clear whether one of its orbitals shifts with a band edge from r²SCAN to HSE06, which leaves its level (−1/−2) and its level (−3/−4) unsettled.", "At a charge of +2, it has 6 O at 1.97 Å, where Ga had 6 O at 1.98 Å. At a charge of +1, with one unpaired electron and 52% of the atoms' spin on one Ta, it has 6 O at 1.98 to 2.01 Å, where Ga had 6 O at 1.98 Å. At a charge of 0, with two unpaired electrons and 45% of the atoms' spin on one Ta, it has 6 O at 2.02 Å, where Ga had 6 O at 1.98 Å. At a charge of −1, with three unpaired electrons and 41% of the atoms' spin on one Ta, it has 6 O at 2.03 Å, where Ga had 6 O at 1.98 Å. At a charge of −2, with two unpaired electrons and 42% of the atoms' spin on one Ta, it has 6 O at 2.03 Å, where Ga had 6 O at 1.98 Å.", "At a charge of +1 the defect can capture a hole from the valence-band top, which frees 4.64 eV. The atoms then move, by 1.0 amu^½ Å in mass-weighted distance, and give 0.76 eV to phonons, so the emission peaks at 3.87 eV. Of that relaxation, 0.47 eV is the correction for the cell's size, mostly for the ions' polarisation beyond it. The motion and its forces are only those within the cell. By the forces that set off that motion, the phonons' mean energy is 96 meV, and so the Huang–Rhys factor is 8.0. That makes the band 0.64 eV wide at half its height in the cold, and 0.65 eV at 300 K. The two states' parabolas cross 4.9 eV up, which is the classical barrier to capture without light. Any error in HSE06's gap passes into these energies. Stiff modes rule the phonons' mean energy, so the Huang–Rhys factor is a lower bound. This isn't the light of a transition within Ta's own d or f shells, which wasn't calculated. The hole is taken from its band's edge, though by this method it first traps itself in this crystal, by 0.38 eV, which would lower the zero-phonon line by as much. In our tests in GaN, this method's emission peaks were 0.15 to 0.9 eV too low.", "At a charge of −2, but for the move of the conduction-band bottom to HSE06's, electrons are bound hardly more deeply than in the perfect crystal, if at all, and may lie on the host. So that charge isn't counted. Whether a charge more negative than −1 is stable isn't known, since that turns on an energy that this method can't give.", "These numbers aren't settled, and are only for information. With the Fermi level at the valence-band top, the formation energy came out at 12.81 eV at a charge of −2, 18.28 eV at −3 and 23.93 eV at −4. Counted from the valence-band top, the runs put the level (−1/−2) at 5.38 eV, the level (−2/−3) at 5.47 eV and the level (−3/−4) at 5.65 eV.", "O₂ is taken as no richer than at 1000 K and 1 bar, and all else is at 0 K. With the Fermi level less than 3.46 eV above the valence-band top its energy is below zero, so it would form until it had pushed the Fermi level back.", "The charges +1 and 0 are stable by 0.09 eV at most, which is within this method's error, so they may not all be stable. Each charge's spin was chosen at a k-point that splits degenerate levels, and in PBEsol unless another came close there, so a higher one may be the true one. Only the nearest neighbours are listed, so longer bonds may be left out. In such a compound of Ta, HSE06's gap may be too wide as well as too narrow, and the levels' depths err with it. The edges' error also passes into the formation energies of charged states, and of those with a shallow or localised carrier."]}, "run_times": {"this_property": ["Our DFT code, HSE06 single point with band energies (10 atoms, 4×4×4 k-mesh, bands at 3 k-points): 24 s on 16 vCPUs (AMD EPYC).", "Our DFT code, r²SCAN single point with band energies (10 atoms, 6×6×6 k-mesh, bands at 4 k-points): 11 s on 4 vCPUs (AMD EPYC).", "Our DFT code, r²SCAN DFPT Γ-point phonons, permittivity and Born charges with their ground state (10 atoms, 4×4×4 k-mesh, further k-points of its own for the field's response): 21 s on 16 vCPUs (Intel Xeon).", "pydefect, finite-size charge corrections, 27 runs: 2 to 3 s each on 4 vCPUs (AMD EPYC), summing to 62 s.", "Our DFT code, r²SCAN single point, 8 runs (60 atoms, 1 k-point): from 18 s (charged cell) to 42 s (spin-polarised) on 4 vCPUs (Intel Xeon), summing to 4.3 min.", "Its runs, timed or not, include those on the perfect crystal, and any on an element, but not those behind its hull of competing phases."]}}